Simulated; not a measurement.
{"formula": "Na2MnF5", "space_group": "P2_1/c", "property": "magnetic ground state among collinear orders", "method": {"name": "r²SCAN+U (U = 1.7 eV on Mn)", "program": "dft", "known_error": "On oxides and halides with a U in our tests, it told rightly whether a magnet has a net moment or is an antiferromagnet in 158 of 184, missed measured ordered moments by 0.3 μB on average, and gave an order to 10 of 11 that really have none. Its competing phases and elements may have used one too. Put on one zero, their energies agreed within 0.13 meV per atom in nine of ten, but about one magnetic run in fifty ended in another state."}, "notes": ["The moments are spins alone, and a site's is that within a sphere whose radius is about 0.4 of its atom's shortest bond.", "A label such as Mn1 counts that element's sites, in the structure's order.", "In our tests on five chlorides and bromides, the gap in r²SCAN with a U was up to 1.5 eV too narrow. We have tested no fluoride, whose gap may be several eV too narrow."], "caution": "Some of these results are doubtful; see the notes after them.", "structure": {"cell": {"a": 7.704, "b": 5.21, "c": 10.801, "beta": 108.87}, "sites": [["Na", "4e", 0.1503, 0.0145, 0.3698], ["Na", "4e", 0.3443, 0.5637, 0.182], ["Mn", "2a", 0, 0, 0], ["Mn", "2b", 0.5, 0, 0], ["F", "4e", 0.0504, 0.6501, 0.6675], ["F", "4e", 0.11, 0.1973, 0.5728], ["F", "4e", 0.2503, 0.6709, 0.5027], ["F", "4e", 0.3787, 0.2147, 0.8615], ["F", "4e", 0.4957, 0.749, 0.8767]], "relaxed_in": "r²SCAN+U (U = 1.7 eV on Mn)", "starting_structure": "a calculated one from the Materials Project"}, "values": {"magnetic_order": "antiferromagnetic", "kind_of_order_is_decided_in_this_method": true, "net_moment_μB_per_formula_unit": 0.0, "site_moments_μB": {"Mn1": [3.27, -3.27], "Mn2": [3.29, -3.29]}, "list_of_orders": [{"order": "the ground state's order (spins opposed in all of the Mn1–Mn2 pairs at 3.85 Å, none of the Mn1–Mn1 pairs at 5.21 Å and all at 6.00 Å)", "energy_meV_per_magnetic_atom": -15.1}, {"order": "spins opposed in all of the Mn1–Mn2 pairs at 3.85 Å, all of the Mn1–Mn1 pairs at 5.21 Å and half at 6.00 Å", "energy_meV_per_magnetic_atom": -15.1}, {"order": "spins opposed in all of the Mn1–Mn2 pairs at 3.85 Å, none of the Mn1–Mn1 pairs at 5.21 Å and half at 6.00 Å", "energy_meV_per_magnetic_atom": -15.1}, {"order": "parallel spins", "energy_meV_per_magnetic_atom": 0}]}, "ground_state": {"method": "r²SCAN+U", "program": "dft", "energy_above_hull_meV_per_atom": 0}, "notes_on_the_results": {"notes": ["By their coarse meshes of k-points, the list's energies can be several meV off.", "Spins are opposed in all of the Mn1–Mn2 pairs at 3.85 Å and in none of the Mn1–Mn1 pairs at 5.21 Å. The spins form alternating (1 0 −1) layers, 3.6 Å apart.", "This is the lowest state found from 17 collinear starts. The list's distances and energies, per Mn, are from rougher runs with fewer k-points, on the structure relaxed from parallel spins. With the full k-points, and relaxed only where that promised a gain, this state lies 15.1 meV per Mn below parallel spins. Relaxing this order promised next to no gain, so its structure is the one to which the parallel start relaxed. The list leaves out further states, from −15.1 up.", "The electrons with a U may settle in several states, and this is the lowest that a search found in this cell."]}}